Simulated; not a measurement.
{"series": "on α-cristobalite SiO₂(101) with 4.9 single silanols per nm²: first AlMe₃ monomer binds at O–H and loses Me as CH₄; and in this step H₂O replaces the grafted group's Me with OH, releasing CH₄, with or without a helper, whose own adsorption counts in energies from the gas", "what_changes": "the helping molecule", "about": "These values are gathered from the members' own records, and the series may have further members that aren't given here. A pair of members is compared in the methods that have both. The methods disagree on it if two put it in opposite orders, each by more than any stated margin, and it's otherwise too close to tell if one is within that margin. Signs are counted likewise. A percentage is null where the mean size is within the margin. Agreement between methods doesn't show that they're right.", "quantities": [{"quantity": "the barrier from the lowest earlier minimum on the surface to the saddle, in eV", "methods_and_checks": ["Plane-wave PAW DFT on slabs in the DFT code, with no zero-point terms. A learned potential proposed the structures, r²SCAN+rVV10 converged them, and any other method is a single point on those. This sort of step missed our check against measurements. Against 4 measured apparent activation energies, of silanes with silica's OH and of water with Al–CH₃, with zero-point terms added, r²SCAN+rVV10 was off by 0.27 eV on average (31% of their mean size), and too low in 2. On the same structures the error was 0.26 eV (30%) in HSE06-D3(BJ), 0.28 eV (33%) in rev-vdW-DF2, 0.48 eV (56%) in RPBE. Of 5 differences over 0.3 eV between those cases, r²SCAN+rVV10 had the right sign in 3, and was off by 0.45 eV (55%) on average. One reference was measured in supercritical CO₂, and one is our slope through two measured rates. No barrier of a metal precursor, or on a nitride, was checked. As a rough test of energies, one molecule's ligand exchanges in r²SCAN+rVV10 released this share of a whole cycle's measured heat, which includes the film's condensation: 72% for Al₂O₃. RPBE has no dispersion term, so can put a state that dispersion binds, as it does a large adsorbed molecule, far too high. The methods' agreement is therefore also counted without it. A value “on a cluster” is a hybrid's on the slab, corrected to the named method on a cluster that is cut from it, and so isn't independent of that hybrid's."], "members": [{"member": "none", "note": "Its own record lists a doubt.", "r²SCAN+rVV10": 0.72, "CCSD(T) on a cluster": 1.02, "HSE06-D3(BJ)": 0.85, "rev-vdW-DF2": 0.71, "RPBE": 0.9, "ωB97M-V": 0.99}, {"member": "one H₂O from the gas, which passes the proton on", "note": "Its own record lists a doubt.", "r²SCAN+rVV10": 0.62, "CCSD(T) on a cluster": 0.77, "HSE06-D3(BJ)": 0.61, "rev-vdW-DF2": 0.56, "RPBE": 0.35, "ωB97M-V": 0.71}], "agreement": {"margin": 0.03, "all methods but CCSD(T) on a cluster and RPBE": {"on_each_member's_sign": {"agree": 2, "disagree": 0}, "on_each_pair's_order": {"agree": 1, "disagree": 0}}, "all methods": {"on_each_member's_sign": {"agree": 2, "disagree": 0}, "on_each_pair's_order": {"agree": 1, "disagree": 0}}, "HSE06-D3(BJ) against r²SCAN+rVV10": {"on_each_member's_sign": {"agree": 2, "disagree": 0}, "on_each_pair's_order": {"agree": 1, "disagree": 0}, "mean_difference": 0.06, "mean_absolute_difference_as_percent_of_the_mean_size": 10.4, "mean_absolute_difference_in_changes_between_members_as_percent_of_their_mean_size": 140.0}, "rev-vdW-DF2 against r²SCAN+rVV10": {"on_each_member's_sign": {"agree": 2, "disagree": 0}, "on_each_pair's_order": {"agree": 1, "disagree": 0}, "mean_difference": -0.035, "mean_absolute_difference_as_percent_of_the_mean_size": 5.2, "mean_absolute_difference_in_changes_between_members_as_percent_of_their_mean_size": 50.0}, "ωB97M-V against r²SCAN+rVV10": {"on_each_member's_sign": {"agree": 2, "disagree": 0}, "on_each_pair's_order": {"agree": 1, "disagree": 0}, "mean_difference": 0.18, "mean_absolute_difference_as_percent_of_the_mean_size": 26.9, "mean_absolute_difference_in_changes_between_members_as_percent_of_their_mean_size": 180.0}, "CCSD(T) on a cluster against r²SCAN+rVV10": {"on_each_member's_sign": {"agree": 2, "disagree": 0}, "on_each_pair's_order": {"agree": 1, "disagree": 0}, "mean_difference": 0.225, "mean_absolute_difference_as_percent_of_the_mean_size": 33.6, "mean_absolute_difference_in_changes_between_members_as_percent_of_their_mean_size": 150.0}, "RPBE against r²SCAN+rVV10": {"on_each_member's_sign": {"agree": 2, "disagree": 0}, "on_each_pair's_order": {"agree": 1, "disagree": 0}, "mean_difference": -0.045, "mean_absolute_difference_as_percent_of_the_mean_size": 33.6, "mean_absolute_difference_in_changes_between_members_as_percent_of_their_mean_size": 450.0}}}, {"quantity": "the largest rise on the whole way from the reactants to the products, any desorption included, in eV", "methods_and_checks": ["Plane-wave PAW DFT on slabs in the DFT code, with no zero-point terms. A learned potential proposed the structures, r²SCAN+rVV10 converged them, and any other method is a single point on those. This sort of step missed our check against measurements. Against 4 measured apparent activation energies, of silanes with silica's OH and of water with Al–CH₃, with zero-point terms added, r²SCAN+rVV10 was off by 0.27 eV on average (31% of their mean size), and too low in 2. On the same structures the error was 0.26 eV (30%) in HSE06-D3(BJ), 0.28 eV (33%) in rev-vdW-DF2, 0.48 eV (56%) in RPBE. Of 5 differences over 0.3 eV between those cases, r²SCAN+rVV10 had the right sign in 3, and was off by 0.45 eV (55%) on average. One reference was measured in supercritical CO₂, and one is our slope through two measured rates. No barrier of a metal precursor, or on a nitride, was checked. As a rough test of energies, one molecule's ligand exchanges in r²SCAN+rVV10 released this share of a whole cycle's measured heat, which includes the film's condensation: 72% for Al₂O₃. RPBE has no dispersion term, so can put a state that dispersion binds, as it does a large adsorbed molecule, far too high. The methods' agreement is therefore also counted without it. A value “on a cluster” is a hybrid's on the slab, corrected to the named method on a cluster that is cut from it, and so isn't independent of that hybrid's."], "members": [{"member": "none", "note": "Its own record lists a doubt.", "r²SCAN+rVV10": 0.72, "CCSD(T) on a cluster": 1.02, "HSE06-D3(BJ)": 0.85, "rev-vdW-DF2": 0.71, "RPBE": 0.9, "ωB97M-V": 0.99}, {"member": "one H₂O from the gas, which passes the proton on", "note": "Its own record lists a doubt.", "r²SCAN+rVV10": 0.66, "CCSD(T) on a cluster": 0.77, "HSE06-D3(BJ)": 0.62, "rev-vdW-DF2": 0.57, "RPBE": 0.35, "ωB97M-V": 0.71}], "agreement": {"margin": 0.03, "all methods but CCSD(T) on a cluster and RPBE": {"on_each_member's_sign": {"agree": 2, "disagree": 0}, "on_each_pair's_order": {"agree": 1, "disagree": 0}}, "all methods": {"on_each_member's_sign": {"agree": 2, "disagree": 0}, "on_each_pair's_order": {"agree": 1, "disagree": 0}}, "HSE06-D3(BJ) against r²SCAN+rVV10": {"on_each_member's_sign": {"agree": 2, "disagree": 0}, "on_each_pair's_order": {"agree": 1, "disagree": 0}, "mean_difference": 0.045, "mean_absolute_difference_as_percent_of_the_mean_size": 12.3, "mean_absolute_difference_in_changes_between_members_as_percent_of_their_mean_size": 283.3}, "rev-vdW-DF2 against r²SCAN+rVV10": {"on_each_member's_sign": {"agree": 2, "disagree": 0}, "on_each_pair's_order": {"agree": 1, "disagree": 0}, "mean_difference": -0.05, "mean_absolute_difference_as_percent_of_the_mean_size": 7.2, "mean_absolute_difference_in_changes_between_members_as_percent_of_their_mean_size": 133.3}, "ωB97M-V against r²SCAN+rVV10": {"on_each_member's_sign": {"agree": 2, "disagree": 0}, "on_each_pair's_order": {"agree": 1, "disagree": 0}, "mean_difference": 0.16, "mean_absolute_difference_as_percent_of_the_mean_size": 23.2, "mean_absolute_difference_in_changes_between_members_as_percent_of_their_mean_size": 366.7}, "CCSD(T) on a cluster against r²SCAN+rVV10": {"on_each_member's_sign": {"agree": 2, "disagree": 0}, "on_each_pair's_order": {"agree": 1, "disagree": 0}, "mean_difference": 0.205, "mean_absolute_difference_as_percent_of_the_mean_size": 29.7, "mean_absolute_difference_in_changes_between_members_as_percent_of_their_mean_size": 316.7}, "RPBE against r²SCAN+rVV10": {"on_each_member's_sign": {"agree": 2, "disagree": 0}, "on_each_pair's_order": {"agree": 1, "disagree": 0}, "mean_difference": -0.065, "mean_absolute_difference_as_percent_of_the_mean_size": 35.5, "mean_absolute_difference_in_changes_between_members_as_percent_of_their_mean_size": 816.7}}}, {"quantity": "the saddle's energy from the gas, in eV", "methods_and_checks": ["Plane-wave PAW DFT on slabs in the DFT code, with no zero-point terms. A learned potential proposed the structures, r²SCAN+rVV10 converged them, and any other method is a single point on those. This sort of step missed our check against measurements. Against 4 measured apparent activation energies, of silanes with silica's OH and of water with Al–CH₃, with zero-point terms added, r²SCAN+rVV10 was off by 0.27 eV on average (31% of their mean size), and too low in 2. On the same structures the error was 0.26 eV (30%) in HSE06-D3(BJ), 0.28 eV (33%) in rev-vdW-DF2, 0.48 eV (56%) in RPBE. Of 5 differences over 0.3 eV between those cases, r²SCAN+rVV10 had the right sign in 3, and was off by 0.45 eV (55%) on average. One reference was measured in supercritical CO₂, and one is our slope through two measured rates. No barrier of a metal precursor, or on a nitride, was checked. As a rough test of energies, one molecule's ligand exchanges in r²SCAN+rVV10 released this share of a whole cycle's measured heat, which includes the film's condensation: 72% for Al₂O₃. RPBE has no dispersion term, so can put a state that dispersion binds, as it does a large adsorbed molecule, far too high. The methods' agreement is therefore also counted without it. A value “on a cluster” is a hybrid's on the slab, corrected to the named method on a cluster that is cut from it, and so isn't independent of that hybrid's."], "members": [{"member": "none", "note": "Its own record lists a doubt.", "r²SCAN+rVV10": -0.22, "CCSD(T) on a cluster": 0.13, "HSE06-D3(BJ)": -0.1, "rev-vdW-DF2": -0.18, "RPBE": 0.17, "ωB97M-V": 0.1}, {"member": "one H₂O from the gas, which passes the proton on", "note": "Its own record lists a doubt.", "r²SCAN+rVV10": -0.91, "CCSD(T) on a cluster": -0.52, "HSE06-D3(BJ)": -0.77, "rev-vdW-DF2": -0.82, "RPBE": -0.22, "ωB97M-V": -0.6}], "agreement": {"margin": 0.03, "all methods but CCSD(T) on a cluster and RPBE": {"on_each_member's_sign": {"agree": 1, "disagree": 1}, "on_each_pair's_order": {"agree": 1, "disagree": 0}}, "all methods": {"on_each_member's_sign": {"agree": 1, "disagree": 1}, "on_each_pair's_order": {"agree": 1, "disagree": 0}}, "HSE06-D3(BJ) against r²SCAN+rVV10": {"on_each_member's_sign": {"agree": 2, "disagree": 0}, "on_each_pair's_order": {"agree": 1, "disagree": 0}, "mean_difference": 0.13, "mean_absolute_difference_as_percent_of_the_mean_size": 23.0, "mean_absolute_difference_in_changes_between_members_as_percent_of_their_mean_size": 2.9}, "rev-vdW-DF2 against r²SCAN+rVV10": {"on_each_member's_sign": {"agree": 2, "disagree": 0}, "on_each_pair's_order": {"agree": 1, "disagree": 0}, "mean_difference": 0.065, "mean_absolute_difference_as_percent_of_the_mean_size": 11.5, "mean_absolute_difference_in_changes_between_members_as_percent_of_their_mean_size": 7.2}, "ωB97M-V against r²SCAN+rVV10": {"on_each_member's_sign": {"agree": 1, "disagree": 1}, "on_each_pair's_order": {"agree": 1, "disagree": 0}, "mean_difference": 0.315, "mean_absolute_difference_as_percent_of_the_mean_size": 55.8, "mean_absolute_difference_in_changes_between_members_as_percent_of_their_mean_size": 1.4}, "CCSD(T) on a cluster against r²SCAN+rVV10": {"on_each_member's_sign": {"agree": 1, "disagree": 1}, "on_each_pair's_order": {"agree": 1, "disagree": 0}, "mean_difference": 0.37, "mean_absolute_difference_as_percent_of_the_mean_size": 65.5, "mean_absolute_difference_in_changes_between_members_as_percent_of_their_mean_size": 5.8}, "RPBE against r²SCAN+rVV10": {"on_each_member's_sign": {"agree": 1, "disagree": 1}, "on_each_pair's_order": {"agree": 1, "disagree": 0}, "mean_difference": 0.54, "mean_absolute_difference_as_percent_of_the_mean_size": 95.6, "mean_absolute_difference_in_changes_between_members_as_percent_of_their_mean_size": 43.5}}}, {"quantity": "the adsorption energy, in eV", "methods_and_checks": ["Plane-wave PAW DFT on slabs in the DFT code, with no zero-point terms. A learned potential proposed the structures, r²SCAN+rVV10 converged them, and any other method is a single point on those. This sort of step missed our check against measurements. Against 4 measured apparent activation energies, of silanes with silica's OH and of water with Al–CH₃, with zero-point terms added, r²SCAN+rVV10 was off by 0.27 eV on average (31% of their mean size), and too low in 2. On the same structures the error was 0.26 eV (30%) in HSE06-D3(BJ), 0.28 eV (33%) in rev-vdW-DF2, 0.48 eV (56%) in RPBE. Of 5 differences over 0.3 eV between those cases, r²SCAN+rVV10 had the right sign in 3, and was off by 0.45 eV (55%) on average. One reference was measured in supercritical CO₂, and one is our slope through two measured rates. No barrier of a metal precursor, or on a nitride, was checked. As a rough test of energies, one molecule's ligand exchanges in r²SCAN+rVV10 released this share of a whole cycle's measured heat, which includes the film's condensation: 72% for Al₂O₃. RPBE has no dispersion term, so can put a state that dispersion binds, as it does a large adsorbed molecule, far too high. The methods' agreement is therefore also counted without it. A value “on a cluster” is a hybrid's on the slab, corrected to the named method on a cluster that is cut from it, and so isn't independent of that hybrid's."], "members": [{"member": "none", "note": "Its own record lists a doubt. In its adsorbed state a bond of the surface's own has already changed.", "r²SCAN+rVV10": -0.94, "CCSD(T) on a cluster": -0.89, "HSE06-D3(BJ)": -0.95, "rev-vdW-DF2": -0.89, "RPBE": -0.72, "ωB97M-V": -0.89}, {"member": "one H₂O from the gas, which passes the proton on", "note": "Its own record lists a doubt. In its adsorbed state a bond of the surface's own has already changed.", "r²SCAN+rVV10": -1.53, "CCSD(T) on a cluster": -1.29, "HSE06-D3(BJ)": -1.38, "rev-vdW-DF2": -1.39, "RPBE": -0.57, "ωB97M-V": -1.31}], "agreement": {"margin": 0.03, "all methods but CCSD(T) on a cluster and RPBE": {"on_each_member's_sign": {"agree": 2, "disagree": 0}, "on_each_pair's_order": {"agree": 1, "disagree": 0}}, "all methods": {"on_each_member's_sign": {"agree": 2, "disagree": 0}, "on_each_pair's_order": {"agree": 0, "disagree": 1}}, "HSE06-D3(BJ) against r²SCAN+rVV10": {"on_each_member's_sign": {"agree": 2, "disagree": 0}, "on_each_pair's_order": {"agree": 1, "disagree": 0}, "mean_difference": 0.07, "mean_absolute_difference_as_percent_of_the_mean_size": 6.5, "mean_absolute_difference_in_changes_between_members_as_percent_of_their_mean_size": 27.1}, "rev-vdW-DF2 against r²SCAN+rVV10": {"on_each_member's_sign": {"agree": 2, "disagree": 0}, "on_each_pair's_order": {"agree": 1, "disagree": 0}, "mean_difference": 0.095, "mean_absolute_difference_as_percent_of_the_mean_size": 7.7, "mean_absolute_difference_in_changes_between_members_as_percent_of_their_mean_size": 15.3}, "ωB97M-V against r²SCAN+rVV10": {"on_each_member's_sign": {"agree": 2, "disagree": 0}, "on_each_pair's_order": {"agree": 1, "disagree": 0}, "mean_difference": 0.135, "mean_absolute_difference_as_percent_of_the_mean_size": 10.9, "mean_absolute_difference_in_changes_between_members_as_percent_of_their_mean_size": 28.8}, "CCSD(T) on a cluster against r²SCAN+rVV10": {"on_each_member's_sign": {"agree": 2, "disagree": 0}, "on_each_pair's_order": {"agree": 1, "disagree": 0}, "mean_difference": 0.145, "mean_absolute_difference_as_percent_of_the_mean_size": 11.7, "mean_absolute_difference_in_changes_between_members_as_percent_of_their_mean_size": 32.2}, "RPBE against r²SCAN+rVV10": {"on_each_member's_sign": {"agree": 2, "disagree": 0}, "on_each_pair's_order": {"agree": 0, "disagree": 1}, "mean_difference": 0.59, "mean_absolute_difference_as_percent_of_the_mean_size": 47.8, "mean_absolute_difference_in_changes_between_members_as_percent_of_their_mean_size": 125.4}}}, {"quantity": "the reaction energy, in eV", "methods_and_checks": ["Plane-wave PAW DFT on slabs in the DFT code, with no zero-point terms. A learned potential proposed the structures, r²SCAN+rVV10 converged them, and any other method is a single point on those. This sort of step missed our check against measurements. Against 4 measured apparent activation energies, of silanes with silica's OH and of water with Al–CH₃, with zero-point terms added, r²SCAN+rVV10 was off by 0.27 eV on average (31% of their mean size), and too low in 2. On the same structures the error was 0.26 eV (30%) in HSE06-D3(BJ), 0.28 eV (33%) in rev-vdW-DF2, 0.48 eV (56%) in RPBE. Of 5 differences over 0.3 eV between those cases, r²SCAN+rVV10 had the right sign in 3, and was off by 0.45 eV (55%) on average. One reference was measured in supercritical CO₂, and one is our slope through two measured rates. No barrier of a metal precursor, or on a nitride, was checked. As a rough test of energies, one molecule's ligand exchanges in r²SCAN+rVV10 released this share of a whole cycle's measured heat, which includes the film's condensation: 72% for Al₂O₃. RPBE has no dispersion term, so can put a state that dispersion binds, as it does a large adsorbed molecule, far too high. The methods' agreement is therefore also counted without it. A value “on a cluster” is a hybrid's on the slab, corrected to the named method on a cluster that is cut from it, and so isn't independent of that hybrid's."], "members": [{"member": "none", "note": "Its own record lists a doubt.", "r²SCAN+rVV10": -1.9, "HSE06-D3(BJ)": -1.78, "rev-vdW-DF2": -1.85, "RPBE": -1.82, "ωB97M-V": -1.82}, {"member": "one H₂O from the gas, which passes the proton on", "note": "Its own record lists a doubt.", "r²SCAN+rVV10": -1.9, "HSE06-D3(BJ)": -1.78, "rev-vdW-DF2": -1.85, "RPBE": -1.82, "ωB97M-V": -1.82}], "agreement": {"margin": 0.03, "all methods but RPBE": {"on_each_member's_sign": {"agree": 2, "disagree": 0}, "on_each_pair's_order": {"agree": 0, "disagree": 0, "too_close_to_tell": 1}}, "all methods": {"on_each_member's_sign": {"agree": 2, "disagree": 0}, "on_each_pair's_order": {"agree": 0, "disagree": 0, "too_close_to_tell": 1}}, "HSE06-D3(BJ) against r²SCAN+rVV10": {"on_each_member's_sign": {"agree": 2, "disagree": 0}, "on_each_pair's_order": {"agree": 0, "disagree": 0, "too_close_to_tell": 1}, "mean_difference": 0.12, "mean_absolute_difference_as_percent_of_the_mean_size": 6.3, "mean_absolute_difference_in_changes_between_members_as_percent_of_their_mean_size": null}, "rev-vdW-DF2 against r²SCAN+rVV10": {"on_each_member's_sign": {"agree": 2, "disagree": 0}, "on_each_pair's_order": {"agree": 0, "disagree": 0, "too_close_to_tell": 1}, "mean_difference": 0.05, "mean_absolute_difference_as_percent_of_the_mean_size": 2.6, "mean_absolute_difference_in_changes_between_members_as_percent_of_their_mean_size": null}, "ωB97M-V against r²SCAN+rVV10": {"on_each_member's_sign": {"agree": 2, "disagree": 0}, "on_each_pair's_order": {"agree": 0, "disagree": 0, "too_close_to_tell": 1}, "mean_difference": 0.08, "mean_absolute_difference_as_percent_of_the_mean_size": 4.2, "mean_absolute_difference_in_changes_between_members_as_percent_of_their_mean_size": null}, "RPBE against r²SCAN+rVV10": {"on_each_member's_sign": {"agree": 2, "disagree": 0}, "on_each_pair's_order": {"agree": 0, "disagree": 0, "too_close_to_tell": 1}, "mean_difference": 0.08, "mean_absolute_difference_as_percent_of_the_mean_size": 4.2, "mean_absolute_difference_in_changes_between_members_as_percent_of_their_mean_size": null}}}]}